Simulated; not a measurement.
{"series": "Guests put into the same voids of amorphous Ta₄N, in which only the guest changes", "guest": "Be", "host": "amorphous Ta₄N", "what": "One extra Be atom, put in turn into each cell's roomiest void and the roomiest that lies 4.5 Å or more from that, and the lowest way that was found out of the place in which it comes to rest. That can be the site of a host atom, which it has pushed away. These are single hops, often uphill or with neighbours moving too, and not a path across the film.", "method": "Plane-wave PAW DFT in our DFT code, in neutral cells at the host's own lattice, with a Gaussian smearing of 0.1 eV and no vibrational terms. r²SCAN relaxed the atoms to about 0.025 eV/Å, and ran climbing-image elastic bands to 0.06, at the one k-point (¼, ¼, ¼) and without the program's default test that a top has only one unstable direction. Its energies are single points with a search for lower electronic states, on a shifted 2×2×2 mesh, with a smooth cutoff centred on 510 eV, and are extrapolated to no smearing. PBEsol and RPBE have the same structures, scaled to the host's volume in that functional, with no relaxation or search of their own, so a very low barrier can come out negative. They start from r²SCAN's state, or for a foreign guest from V to Ni afresh, with a moment on it.", "search": "The learned potential PET-MAD-S 1.6 let the guest fall, up to six times, to any lower state that it found within 2 Å or behind a barrier under 0.3 eV. It then pulled it in up to 16 directions until it rested in a well 2 Å or more away, and relaxed up to six of those paths. r²SCAN ran up to four of the lowest. From r²SCAN's start, another learned potential then made bands to up to 32 points around the guest, and r²SCAN ran up to three of the lowest. Where r²SCAN met a lower start, both searches proposed again from there, for up to six rounds in all. r²SCAN's lowest band from the last start that moves the guest 1.8 Å or more is given, with any that ends in a well preferred.", "definitions": "The solution energy is the cell's with the guest, less the host's and that of an atom of the guest's element. Where the host relaxed to a lower state once the guest was taken out, that state is the reference (host_settled_by_eV). The barrier is the path's top over its start, and the top over the element is the sum of those two. Any settling of the glass along the path counts in its top and end. An element's reference is its crystal, relaxed in each functional: hexagonal close-packed Be. A rate is (kT/h) exp(−barrier/kT), with that prefactor assumed, for a guest that is already at the start. It ignores the hop back, and so is no rate of diffusion. Neighbours lie within 0.45 Å of the sum of the two covalent radii. Charges and volumes are Bader's, and are null where the program warned of unstable basins at or beside the guest, and for Be, whose charges proved erratic. Moments are Hirshfeld's, and in a host that is otherwise no magnet a small one on the cell alone may be an artefact. atoms_near lists those within 3.6 Å of the guest, by their x, y and z from it in Å. band is at the one k-point, and gives each image's distance of the guest from its start in Å, and its energy in eV. Of the other bands, an unfinished one was usually stopped as too high, so its top is no saddle, and one to no well ends under 0.05 eV below its top. band's_warnings are the program's own codes. estimated_change_at_a_relaxed_volume_eV comes from the pressures and the bulk modulus, and isn't included in any value.", "lab_check": "This missed its check. It rests on three loose measurements of Cu's activation energy, with a mark of 25% on average. The last probably includes the energy of solution, and our mean top over the element is 58% under it. We found no value that we could use for amorphous Ta–N, Ta–Si–N, Ti–Si–N, W–N or a carbide. In 32 scored cases in metallic glasses the same barrier was on average 53% off, and too low in all. So these single hops' barriers and rates shouldn't be taken for those of long-range diffusion. No solution energy was checked.", "known_errors": "Sites differ, so in nitrides and carbides a case's mean solution energy has a standard error of about 0.24 eV (34% of its typical size), and its mean barrier one of 0.23 eV (18%). In other hosts those are 0.16 eV (26%) and 0.18 eV (16%). A missed path leaves a barrier too high, and a missed site leaves a solution energy too high and usually its barrier too low. A settling of the glass that no run exposed counts as binding, and leaves a solution energy too low. The later rounds of the search lowered the first round's top by over 0.1 eV in 161 of 791 voids. In 5% of hops the motion across the top is chiefly the host's, so the barrier of the guest's own step may differ. In 15 cases, a search twice as hard from another seed moved 90 solution energies by a mean of 0.24 eV (31% of their mean size): 22 down and 14 up by over 0.1 eV, and at worst by 2.0. It moved 88 barriers by a mean of 0.29 eV (22% of their mean size): 22 down and 24 up by over 0.1 eV, and at worst by 2.5. It moved those 15 cases' mean barriers by a mean of 0.16 eV (12% of their mean size). Going from the one k-point to the mesh moved 1309 barriers of voids and vacancies by a mean of 0.05 eV (5% of their mean size), and a 3×3×3 mesh then moved 16 voids' barriers by a mean of 0.02 eV (1% of their mean size). VASP's r²SCAN, on the same structures, differed from 23 barriers by a mean of 0.005 eV (0.5% of their mean size). The test of a top's order left 13 voids' barriers unchanged, 12 of them in metallic glasses. Three more, in trial cells of nitrides, gave no comparison, as the repeat found a lower start. No larger cell was tried.", "the_host": {"cells": "3 periodic cells with no surface, chosen from four or five for a low energy and no strong Bragg peak, though so small a cell can be partly ordered or demixed. Learned potentials quenched them from the melt (NEP89, under 1 GPa, at about 200 K/ps; PET-MAD-S 1.6 at about 300 K/ps), with springs to keep hot anions from pairing. The learned PET-MAD-S 1.6 annealed each briefly and kept whichever of 650 or more local disturbances, swaps of unlike atoms among them, lowered it, and r²SCAN relaxed it to about zero stress. Such a glass can still settle further, and a deposited film can be more porous, less pure or crystalline.", "atoms_in_a_cell": {"N": 20, "Ta": 80}, "in_r²SCAN_without_spin": {"density_g_cm3": 15.5, "one_cell's_rough_bulk_modulus_GPa": 220, "states_at_the_Fermi_level_per_eV_and_atom": 0.56, "mean_Bader_charges_e": {"N": -1.79, "Ta": 0.45}}}, "over_the_voids": {"solution_energy_eV": {"count": 6, "r²SCAN's_range": [-1.83, 0.32], "r²SCAN's_standard_error": 0.31, "methods'_agreement_beyond_0.05_eV": {"on_each_member's_sign": {"agree": 6, "disagree": 0}, "on_each_pair's_order": {"agree": 15, "disagree": 0}}}, "barrier_eV": {"count": 6, "r²SCAN's_range": [0.98, 3.24], "r²SCAN's_standard_error": 0.35, "methods'_agreement_beyond_0.05_eV": {"on_each_member's_sign": {"agree": 6, "disagree": 0}, "on_each_pair's_order": {"agree": 14, "disagree": 0, "too_close_to_tell": 1}}}, "top_over_the_element_eV": {"count": 6, "r²SCAN's_range": [0.69, 1.57], "r²SCAN's_standard_error": 0.14, "methods'_agreement_beyond_0.05_eV": {"on_each_member's_sign": {"agree": 6, "disagree": 0}, "on_each_pair's_order": {"agree": 13, "disagree": 1, "too_close_to_tell": 1}}}}, "voids": [{"cell": 1, "solution_energy_eV": {"RPBE": -0.5}, "barrier_eV": {"PBEsol": 1.56, "RPBE": 1.36}, "top_over_the_element_eV": {"PBEsol": 0.91, "RPBE": 0.87}, "end_over_start_eV": {"RPBE": 0.54}, "log10_of_the_hop's_rate_per_s": {"100 °C": {"r²SCAN": -8.7, "PBEsol": -8.2, "RPBE": -5.5, "spread": 3.2}, "400 °C": {"r²SCAN": 1.2, "PBEsol": 1.4, "RPBE": 2.9, "spread": 1.7}}, "in_r²SCAN": {"start's_distance_from_the_void_Å": 0.8, "at_the_start": {"neighbours": {"N": {"count": 2, "shortest_Å": 1.62, "mean_Å": 1.72}, "Ta": {"count": 8, "shortest_Å": 2.35, "mean_Å": 2.72}}, "charge_e": null, "moment_μB": 0.0}, "host_atoms_displaced_over_1_Å_at_the_start": {}, "rise_in_the_cell's_pressure_on_insertion_GPa": 0.59, "estimated_change_at_a_relaxed_volume_eV": {"solution_energy": -0.01, "barrier": -0.03}, "at_the_top": {"neighbours": {"N": {"count": 1, "shortest_Å": 1.58, "mean_Å": 1.58}, "Ta": {"count": 7, "shortest_Å": 2.35, "mean_Å": 2.67}}, "charge_e": null, "moment_μB": 0.0, "atoms_near": "N -0.62 -0.44 -1.38; Ta -0.58 1.70 -1.51; Ta -0.53 -0.21 2.39; Ta -0.46 -2.41 -0.51; N 1.76 0.46 1.73; Ta 2.01 1.53 -0.22; Ta 1.90 -1.59 1.37; N -0.11 -2.28 1.70; Ta -1.64 2.18 1.06; Ta -2.69 -0.31 -1.45; Ta 1.14 2.47 2.08; N 1.06 2.89 -1.66; Ta -0.47 -0.51 -3.46; Ta 3.02 -0.86 -1.68"}, "moving_most_across_the_top": "the guest", "at_the_end": {"neighbours": {"N": {"count": 1, "shortest_Å": 2.01, "mean_Å": 2.01}, "Ta": {"count": 8, "shortest_Å": 2.36, "mean_Å": 2.64}}, "charge_e": null, "moment_μB": 0.0}, "jump_Å": 3.51, "neighbours_left_behind": 7, "other_atoms_that_moved_over_1_Å": [], "band": [[0.0, 0.0], [0.3, 0.27], [1.1, 1.16], [1.8, 1.67], [2.2, 1.56], [2.7, 1.37], [3.1, 0.9], [3.5, 0.61]], "other_bands'_tops_eV": ["1.86", "1.86", "2.09 (unfinished)", "2.75 (unfinished)", "2.87 (unfinished)"], "moved_with_spin": false, "rise_in_the_cell's_pressure_from_start_to_top_GPa": 0.73}}, {"cell": 1, "solution_energy_eV": {"PBEsol": -0.89, "RPBE": -0.75}, "barrier_eV": {"r²SCAN": 2.43, "PBEsol": 2.25, "RPBE": 2.24}, "top_over_the_element_eV": {"r²SCAN": 1.57, "PBEsol": 1.35, "RPBE": 1.48}, "end_over_start_eV": {"r²SCAN": 1.8, "PBEsol": 1.74, "RPBE": 1.63}, "log10_of_the_hop's_rate_per_s": {"100 °C": {"r²SCAN": -19.9, "PBEsol": -17.4, "RPBE": -17.3, "spread": 2.6}, "400 °C": {"r²SCAN": -5.1, "PBEsol": -3.7, "RPBE": -3.6, "spread": 1.5}}, "in_r²SCAN": {"start's_distance_from_the_void_Å": 0.9, "at_the_start": {"neighbours": {"Ta": {"count": 8, "shortest_Å": 2.45, "mean_Å": 2.56}}, "charge_e": null, "moment_μB": 0.0, "atoms_near": "Ta 2.22 0.45 -0.93; Ta -0.12 2.15 -1.18; Ta -1.45 -1.42 1.40; Ta -1.31 1.72 1.34; Ta -0.50 -0.58 -2.49; Ta 0.45 -2.44 -0.81; Ta -2.58 0.16 -0.62; Ta 1.15 0.35 2.38; N 0.26 -2.74 1.24; N 2.43 -1.78 -1.16; N -2.37 2.18 -0.95; Ta 2.56 -2.00 0.97"}, "host_atoms_displaced_over_1_Å_at_the_start": {}, "rise_in_the_cell's_pressure_on_insertion_GPa": 0.41, "estimated_change_at_a_relaxed_volume_eV": {"solution_energy": 0.0, "barrier": -0.01}, "at_the_top": {"neighbours": {"N": {"count": 1, "shortest_Å": 1.67, "mean_Å": 1.67}, "Ta": {"count": 7, "shortest_Å": 2.35, "mean_Å": 2.64}}, "charge_e": null, "moment_μB": 0.0}, "moving_most_across_the_top": "the guest", "at_the_end": {"neighbours": {"N": {"count": 1, "shortest_Å": 1.58, "mean_Å": 1.58}, "Ta": {"count": 8, "shortest_Å": 2.39, "mean_Å": 2.58}}, "charge_e": null, "moment_μB": 0.0}, "jump_Å": 2.58, "neighbours_left_behind": 5, "other_atoms_that_moved_over_1_Å": ["Ta 1.1"], "band": [[0.0, 0.0], [0.2, 0.2], [0.4, 0.59], [0.5, 0.5], [0.4, 0.4], [0.3, 0.98], [0.9, 1.95], [1.6, 2.4], [2.5, 2.09], [2.6, 1.95], [2.6, 1.75]], "other_bands'_tops_eV": ["2.53", "2.53 (unfinished)", "3.09 (unfinished)", "3.24 (unfinished)", "3.26 (unfinished)"], "moved_with_spin": false, "rise_in_the_cell's_pressure_from_start_to_top_GPa": 0.43}}, {"cell": 2, "solution_energy_eV": {"r²SCAN": -0.29, "PBEsol": -0.39, "RPBE": -0.26}, "barrier_eV": {"r²SCAN": 0.98, "PBEsol": 0.8, "RPBE": 0.82}, "top_over_the_element_eV": {"r²SCAN": 0.69, "PBEsol": 0.41, "RPBE": 0.56}, "end_over_start_eV": {"r²SCAN": 0.43, "PBEsol": 0.34, "RPBE": 0.37}, "log10_of_the_hop's_rate_per_s": {"100 °C": {"r²SCAN": -0.3, "PBEsol": 2.1, "RPBE": 1.8, "spread": 2.4}, "400 °C": {"r²SCAN": 5.8, "PBEsol": 7.2, "RPBE": 7.0, "spread": 1.4}}, "in_r²SCAN": {"start's_distance_from_the_void_Å": 0.9, "at_the_start": {"neighbours": {"N": {"count": 2, "shortest_Å": 1.62, "mean_Å": 1.68}, "Ta": {"count": 8, "shortest_Å": 2.44, "mean_Å": 2.67}}, "charge_e": null, "moment_μB": 0.0, "atoms_near": "N -1.57 -0.26 -0.27; N 1.15 -0.39 -1.25; Ta 0.09 2.38 0.55; Ta 2.38 0.68 0.15; Ta -0.56 -1.32 -2.11; Ta 1.47 -2.19 -0.20; Ta -1.55 -2.21 0.61; Ta -2.04 0.67 1.79; Ta 0.80 1.53 -2.23; Ta -1.96 1.57 -1.32; Ta 1.97 -1.25 2.47; N 2.30 0.75 2.39"}, "host_atoms_displaced_over_1_Å_at_the_start": {}, "rise_in_the_cell's_pressure_on_insertion_GPa": 0.85, "estimated_change_at_a_relaxed_volume_eV": {"solution_energy": -0.02, "barrier": 0.01}, "at_the_top": {"neighbours": {"Ta": {"count": 8, "shortest_Å": 2.46, "mean_Å": 2.71}}, "charge_e": null, "moment_μB": 0.0, "atoms_near": "N -1.20 0.83 1.80; N 2.15 0.79 0.88; Ta 1.88 -1.23 1.00; Ta -2.43 0.73 0.11; Ta -0.33 2.25 -1.25; Ta 2.03 0.70 -1.48; N -1.84 -0.04 -1.92; Ta -1.00 -1.36 2.08; Ta 0.71 0.88 2.63; Ta -1.87 -2.04 -1.03; Ta 1.16 -2.05 -1.81; N 0.88 -0.29 -2.93; N -2.85 -1.38 0.93; N 0.76 -2.72 2.00; Ta 1.90 2.88 0.49; Ta -0.88 3.05 1.63"}, "moving_most_across_the_top": "the guest", "at_the_end": {"neighbours": {"N": {"count": 2, "shortest_Å": 1.78, "mean_Å": 1.78}, "Ta": {"count": 8, "shortest_Å": 2.43, "mean_Å": 2.65}}, "charge_e": null, "moment_μB": 0.0}, "jump_Å": 2.3, "neighbours_left_behind": 7, "other_atoms_that_moved_over_1_Å": [], "band": [[0.0, 0.0], [0.4, 0.11], [0.9, 0.29], [1.3, 0.64], [1.7], [2.0, 0.61], [2.3, 0.39]], "other_bands'_tops_eV": ["0.86", "2.70 (unfinished)", "2.78 (unfinished)"], "moved_with_spin": false, "rise_in_the_cell's_pressure_from_start_to_top_GPa": -0.26}}, {"cell": 2, "solution_energy_eV": {"r²SCAN": -1.83, "PBEsol": -1.72, "RPBE": -1.68}, "barrier_eV": {"r²SCAN": 3.24, "PBEsol": 3.15, "RPBE": 2.96}, "top_over_the_element_eV": {"r²SCAN": 1.41, "PBEsol": 1.43, "RPBE": 1.28}, "end_over_start_eV": {"r²SCAN": 2.73, "PBEsol": 2.56, "RPBE": 2.49}, "log10_of_the_hop's_rate_per_s": {"100 °C": {"r²SCAN": -30.8, "PBEsol": -29.6, "RPBE": -27.1, "spread": 3.7}, "400 °C": {"r²SCAN": -11.1, "PBEsol": -10.4, "RPBE": -9.0, "spread": 2.1}}, "in_r²SCAN": {"start's_distance_from_the_void_Å": 0.2, "at_the_start": {"neighbours": {"Ta": {"count": 9, "shortest_Å": 2.45, "mean_Å": 2.64}}, "charge_e": null, "moment_μB": 0.0, "atoms_near": "Ta 1.87 -0.28 -1.55; Ta -2.19 -0.86 0.94; Ta -0.96 1.82 1.51; Ta 0.61 2.45 -0.56; Ta 2.04 0.96 1.31; Ta -0.36 -2.34 -1.11; Ta -2.23 1.09 -0.94; Ta 1.50 -1.97 1.10; Ta -0.39 0.79 -2.93; Ta 0.34 -0.41 3.07"}, "host_atoms_displaced_over_1_Å_at_the_start": {}, "rise_in_the_cell's_pressure_on_insertion_GPa": 0.59, "estimated_change_at_a_relaxed_volume_eV": {"solution_energy": -0.01, "barrier": -0.04}, "at_the_top": {"neighbours": {"Ta": {"count": 7, "shortest_Å": 2.2, "mean_Å": 2.51}}, "charge_e": null, "moment_μB": 0.0, "atoms_near": "Ta -1.70 -1.32 0.46; Ta 1.08 1.88 -0.56; Ta 1.77 -0.94 -1.30; Ta -0.75 1.75 1.67; Ta 0.90 -1.77 1.57; Ta -2.09 1.60 -0.88; Ta -1.25 -0.48 -2.61; Ta 2.96 0.53 1.18; N 2.80 -1.61 0.40; N -2.25 -2.02 -1.50; Ta -0.28 -3.05 -1.61; N -1.16 1.55 -2.97"}, "moving_most_across_the_top": "the guest", "at_the_end": {"neighbours": {"Ta": {"count": 8, "shortest_Å": 2.25, "mean_Å": 2.5}}, "charge_e": null, "moment_μB": 0.0}, "jump_Å": 4.49, "neighbours_left_behind": 8, "other_atoms_that_moved_over_1_Å": [], "band": [[0.0, 0.0], [0.4, 0.33], [0.9, 1.07], [1.6, 1.86], [2.1, 2.33], [2.5, 2.88], [3.1, 3.23], [3.6, 3.02], [4.1, 2.75], [4.5, 2.64]], "other_bands'_tops_eV": ["3.23", "3.47", "3.47 (unfinished)", "4.13 (unfinished)", "4.33 (unfinished)"], "moved_with_spin": false, "rise_in_the_cell's_pressure_from_start_to_top_GPa": 0.85}}, {"cell": 3, "solution_energy_eV": {"r²SCAN": -1.31, "PBEsol": -1.23, "RPBE": -1.21}, "barrier_eV": {"r²SCAN": 2.39, "PBEsol": 2.35, "RPBE": 2.28}, "top_over_the_element_eV": {"r²SCAN": 1.08, "PBEsol": 1.12, "RPBE": 1.06}, "end_over_start_eV": {"r²SCAN": 1.98, "PBEsol": 1.99, "RPBE": 1.94}, "log10_of_the_hop's_rate_per_s": {"100 °C": {"r²SCAN": -19.4, "PBEsol": -18.9, "RPBE": -17.9, "spread": 1.5}, "400 °C": {"r²SCAN": -4.8, "PBEsol": -4.4, "RPBE": -3.9, "spread": 0.9}}, "in_r²SCAN": {"start's_distance_from_the_void_Å": 0.1, "at_the_start": {"neighbours": {"Ta": {"count": 8, "shortest_Å": 2.44, "mean_Å": 2.56}}, "charge_e": null, "moment_μB": 0.0, "atoms_near": "Ta -1.25 -2.05 -0.43; Ta -0.28 0.02 -2.46; Ta -2.05 0.34 1.38; Ta -0.07 2.17 1.27; Ta 1.63 1.68 -1.06; Ta 1.59 -2.01 -0.52; Ta -0.13 -1.55 2.12; Ta 2.34 0.06 1.42; N 2.78 -0.11 -0.66; Ta -2.81 0.37 -1.63; Ta -1.30 2.82 -1.14; N 0.21 2.17 -2.53"}, "host_atoms_displaced_over_1_Å_at_the_start": {}, "rise_in_the_cell's_pressure_on_insertion_GPa": 0.71, "estimated_change_at_a_relaxed_volume_eV": {"solution_energy": -0.01, "barrier": -0.03}, "at_the_top": {"neighbours": {"Ta": {"count": 7, "shortest_Å": 2.4, "mean_Å": 2.67}}, "charge_e": null, "moment_μB": 0.0, "atoms_near": "Ta -1.25 -1.75 1.07; Ta -0.42 1.28 -2.08; Ta -2.54 0.61 -0.33; Ta 1.70 -1.86 0.88; Ta 1.58 2.14 0.15; N 2.59 0.22 0.67; Ta 2.42 -0.06 -1.45; Ta 0.63 -2.46 -1.68; Ta -1.92 0.64 2.61; N 0.22 -3.30 0.38; N 0.17 3.12 -1.18; Ta -1.44 3.17 0.15; Ta -0.05 2.48 2.52; Ta -2.33 -2.02 -1.74; Ta 2.29 0.42 2.72"}, "moving_most_across_the_top": "the guest", "at_the_end": {"neighbours": {"Ta": {"count": 9, "shortest_Å": 2.35, "mean_Å": 2.7}}, "charge_e": null, "moment_μB": 0.0}, "jump_Å": 2.44, "neighbours_left_behind": 4, "other_atoms_that_moved_over_1_Å": ["Ta 1.6", "Ta 1.1"], "band": [[0.0, 0.0], [0.2, 0.28], [0.4, 1.17], [0.6, 1.77], [0.9, 2.14], [1.4, 2.38], [1.9, 2.24], [2.3, 2.11], [2.4, 2.05]], "other_bands'_tops_eV": ["3.08 (unfinished)", "3.09 (unfinished)", "3.20 (unfinished)", "3.49 (unfinished)", "2.64 (unfinished)"], "moved_with_spin": false, "rise_in_the_cell's_pressure_from_start_to_top_GPa": 0.69}}, {"cell": 3, "solution_energy_eV": {"r²SCAN": 0.32, "PBEsol": 0.28, "RPBE": 0.28}, "barrier_eV": {"r²SCAN": 1.23, "PBEsol": 1.24, "RPBE": 1.16}, "top_over_the_element_eV": {"r²SCAN": 1.55, "PBEsol": 1.52, "RPBE": 1.44}, "end_over_start_eV": {"r²SCAN": 0.06, "PBEsol": -0.02, "RPBE": 0.02}, "log10_of_the_hop's_rate_per_s": {"100 °C": {"r²SCAN": -3.7, "PBEsol": -3.8, "RPBE": -2.7, "spread": 1.1}, "400 °C": {"r²SCAN": 3.9, "PBEsol": 3.9, "RPBE": 4.5, "spread": 0.6}}, "in_r²SCAN": {"start's_distance_from_the_void_Å": 0.3, "at_the_start": {"neighbours": {"Ta": {"count": 8, "shortest_Å": 2.29, "mean_Å": 2.58}}, "charge_e": null, "moment_μB": 0.0, "atoms_near": "Ta 0.04 0.79 -2.15; Ta 1.44 -0.60 1.71; Ta -1.14 2.15 0.06; Ta -0.80 -2.26 0.43; Ta 2.25 1.52 0.12; Ta -1.01 -0.08 2.58; N -2.43 -0.95 0.94; Ta 2.04 -1.19 -1.47; Ta -2.55 -0.39 -1.24; N 0.73 -2.82 -0.95; N 0.76 3.05 0.48; Ta -0.61 -2.37 -2.47; Ta 0.91 2.26 2.52"}, "host_atoms_displaced_over_1_Å_at_the_start": {}, "rise_in_the_cell's_pressure_on_insertion_GPa": 0.99, "estimated_change_at_a_relaxed_volume_eV": {"solution_energy": -0.02, "barrier": -0.02}, "at_the_top": {"neighbours": {"Ta": {"count": 7, "shortest_Å": 2.26, "mean_Å": 2.58}}, "charge_e": null, "moment_μB": 0.0, "atoms_near": "Ta 0.28 -0.27 2.23; Ta -1.14 0.79 -1.84; Ta 1.34 1.85 0.58; Ta 0.96 -1.48 -1.60; Ta -1.80 -1.84 0.72; N -0.45 -2.74 -0.67; Ta -2.09 2.10 0.46; Ta 2.86 -0.61 1.04; Ta 1.69 1.62 -2.22; Ta 1.04 -3.05 0.80; N -0.31 3.20 0.85"}, "moving_most_across_the_top": "the guest", "at_the_end": {"neighbours": {"Ta": {"count": 9, "shortest_Å": 2.38, "mean_Å": 2.66}}, "charge_e": null, "moment_μB": 0.0}, "jump_Å": 3.18, "neighbours_left_behind": 4, "other_atoms_that_moved_over_1_Å": ["Ta 1.2"], "band": [[0.0, 0.0], [0.5, 0.56], [1.2, 1.24], [1.6, 1.03], [1.9, 0.87], [2.4, 0.58], [2.8, 0.14], [3.2, -0.06]], "other_bands'_tops_eV": ["1.24", "1.50", "1.50 (unfinished)", "1.50 (unfinished)", "2.06 (unfinished)"], "moved_with_spin": false, "rise_in_the_cell's_pressure_from_start_to_top_GPa": 0.4}}], "run_times": ["a search for paths on the learned potential PET-MAD-S 1.6 (101 atoms): 2,017 s on 16 vCPUs (AMD EPYC).", "r²SCAN relaxations and elastic bands in our DFT code, for a guest in a void, 12 runs (101 atoms): 33 to 136 s each on one H100.", "searches for saddles and their ends with a learned potential, and not DFT, 6 runs (101 atoms): 38 to 130 s each on one shared H100.", "searches for lower electronic states, and single points in r²SCAN, PBEsol and RPBE, in our DFT code, 7 runs (100 to 101 atoms): 65 to 173 s each on one H100.", "r²SCAN relaxation of an element's crystal in our DFT code (2 atoms): 7 s on 8 vCPUs (AMD EPYC).", "PBEsol relaxation of an element's crystal in our DFT code (2 atoms): 6 s on 8 vCPUs (AMD EPYC).", "RPBE relaxation of an element's crystal in our DFT code (2 atoms): 6 s on 8 vCPUs (AMD EPYC).", "searches for lower electronic states, and single points in r²SCAN, PBEsol and RPBE, in our DFT code, 2 runs (100 atoms): 51 to 53 s each on one H200."]}